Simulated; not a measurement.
{"series": "Core levels after a step on amorphous SiO₂ with 4.1 OH per nm²: Si(nPr)Cl₃ binds at O–H and loses L as HL", "what_changes": "which ligand L reacts", "about": "These values are gathered from the members' own records, and the series may have further members that aren't given here. A pair of members is compared in the methods that have both. The methods disagree on it if two put it in opposite orders, each by more than any stated margin, and it's otherwise too close to tell if one is within that margin. Signs are counted likewise. A percentage is null where the mean size is within the margin. Agreement between methods doesn't show that they're right.", "quantities": [{"quantity": "Si 2p3/2 binding energy from the clean face's vacuum level, in eV", "methods_and_checks": ["Plane-wave PAW DFT in VASP 6.6.1, as the difference of total energies with and without a core hole, corrected on a surface for the hole's periodic images. Each functional takes the same structure, which r²SCAN+rVV10 in our DFT code relaxed, mostly from a learned potential's proposal. Each element's binding energies are tied to one measured line, so the functionals' agreement on their size shows little, and it's their changes between members that test them. The runs have a frozen core, and on our test molecules r²SCAN's 2p shifts of Al, Si, P and S were on average 6 to 7% larger than all-electron PySCF's, by up to 0.6 eV, and some metals' were off by as large a share or more. A small shift whose initial- and final-state parts nearly cancel can be off by a larger one. A member with unlike atoms of an element gives the sort that its note names. Unless the quantity names an element, that atom can be of another element from one member to the next, as the one that binds comes first. Outside metals each face has its own zero, its vacuum level, so a change of binding energy between faces includes that of their potentials, and spectra wouldn't show it as it stands. Members can differ in their site and coverage, and their own records have the known errors."], "members": [{"member": "Cl", "note": "2p3/2 of Si in C3H7Cl2Si, bonded to C and 2 Cl, and to O of the surface; its sort is unchecked against measurements", "r²SCAN": 108.47, "HSE06": 108.54, "PBEsol": 108.28}, {"member": "nPr", "note": "2p3/2 of Si in Cl3Si, bonded to 3 Cl, and to O of the surface; its sort is unchecked against measurements", "r²SCAN": 109.6, "HSE06": 109.67, "PBEsol": 109.33}], "agreement": {"margin": 0.1, "all methods": {"on_each_member's_sign": {"agree": 2, "disagree": 0}, "on_each_pair's_order": {"agree": 1, "disagree": 0}}, "HSE06 against r²SCAN": {"on_each_member's_sign": {"agree": 2, "disagree": 0}, "on_each_pair's_order": {"agree": 1, "disagree": 0}, "mean_difference": 0.07, "mean_absolute_difference_as_percent_of_the_mean_size": 0.1, "mean_absolute_difference_in_changes_between_members_as_percent_of_their_mean_size": 0.0}, "PBEsol against r²SCAN": {"on_each_member's_sign": {"agree": 2, "disagree": 0}, "on_each_pair's_order": {"agree": 1, "disagree": 0}, "mean_difference": -0.23, "mean_absolute_difference_as_percent_of_the_mean_size": 0.2, "mean_absolute_difference_in_changes_between_members_as_percent_of_their_mean_size": 7.1}}}, {"quantity": "Cl 2p3/2 binding energy from the clean face's vacuum level, in eV", "methods_and_checks": ["Plane-wave PAW DFT in VASP 6.6.1, as the difference of total energies with and without a core hole, corrected on a surface for the hole's periodic images. Each functional takes the same structure, which r²SCAN+rVV10 in our DFT code relaxed, mostly from a learned potential's proposal. Each element's binding energies are tied to one measured line, so the functionals' agreement on their size shows little, and it's their changes between members that test them. The runs have a frozen core, and on our test molecules r²SCAN's 2p shifts of Al, Si, P and S were on average 6 to 7% larger than all-electron PySCF's, by up to 0.6 eV, and some metals' were off by as large a share or more. A small shift whose initial- and final-state parts nearly cancel can be off by a larger one. A member with unlike atoms of an element gives the sort that its note names. Unless the quantity names an element, that atom can be of another element from one member to the next, as the one that binds comes first. Outside metals each face has its own zero, its vacuum level, so a change of binding energy between faces includes that of their potentials, and spectra wouldn't show it as it stands. Members can differ in their site and coverage, and their own records have the known errors."], "members": [{"member": "Cl", "note": "2p3/2 of Cl in C3H7Cl2Si, bonded to Si; its sort is unchecked against measurements", "r²SCAN": 205.78, "HSE06": 205.78, "PBEsol": 205.72}, {"member": "nPr", "note": "2p3/2 of Cl in Cl3Si, bonded to Si; its sort is unchecked against measurements", "r²SCAN": 206.24, "HSE06": 206.25, "PBEsol": 206.18}], "agreement": {"margin": 0.1, "all methods": {"on_each_member's_sign": {"agree": 2, "disagree": 0}, "on_each_pair's_order": {"agree": 1, "disagree": 0}}, "HSE06 against r²SCAN": {"on_each_member's_sign": {"agree": 2, "disagree": 0}, "on_each_pair's_order": {"agree": 1, "disagree": 0}, "mean_difference": 0.005, "mean_absolute_difference_as_percent_of_the_mean_size": 0.0, "mean_absolute_difference_in_changes_between_members_as_percent_of_their_mean_size": 2.2}, "PBEsol against r²SCAN": {"on_each_member's_sign": {"agree": 2, "disagree": 0}, "on_each_pair's_order": {"agree": 1, "disagree": 0}, "mean_difference": -0.06, "mean_absolute_difference_as_percent_of_the_mean_size": 0.0, "mean_absolute_difference_in_changes_between_members_as_percent_of_their_mean_size": 0.0}}}, {"quantity": "shift from the substrate's own line, of a surface atom that the species has changed, in eV", "methods_and_checks": ["Plane-wave PAW DFT in VASP 6.6.1, as the difference of total energies with and without a core hole, corrected on a surface for the hole's periodic images. Each functional takes the same structure, which r²SCAN+rVV10 in our DFT code relaxed, mostly from a learned potential's proposal. Each element's binding energies are tied to one measured line, so the functionals' agreement on their size shows little, and it's their changes between members that test them. The runs have a frozen core, and on our test molecules r²SCAN's 2p shifts of Al, Si, P and S were on average 6 to 7% larger than all-electron PySCF's, by up to 0.6 eV, and some metals' were off by as large a share or more. A small shift whose initial- and final-state parts nearly cancel can be off by a larger one. A member with unlike atoms of an element gives the sort that its note names. Unless the quantity names an element, that atom can be of another element from one member to the next, as the one that binds comes first. Outside metals each face has its own zero, its vacuum level, so a change of binding energy between faces includes that of their potentials, and spectra wouldn't show it as it stands. Members can differ in their site and coverage, and their own records have the known errors."], "members": [{"member": "Cl", "note": "1s of surface O bonded to Si, and to Si of the species; its sort is unchecked against measurements", "r²SCAN": 0.01, "HSE06": 0.0, "PBEsol": 0.02}, {"member": "nPr", "note": "1s of surface O bonded to Si, and to Si of the species; its sort is unchecked against measurements", "r²SCAN": 0.34, "HSE06": 0.35, "PBEsol": 0.35}], "agreement": {"margin": 0.1, "all methods": {"on_each_member's_sign": {"agree": 1, "disagree": 0, "too_close_to_tell": 1}, "on_each_pair's_order": {"agree": 1, "disagree": 0}}, "HSE06 against r²SCAN": {"on_each_member's_sign": {"agree": 1, "disagree": 0, "too_close_to_tell": 1}, "on_each_pair's_order": {"agree": 1, "disagree": 0}, "mean_difference": 0.0, "mean_absolute_difference_as_percent_of_the_mean_size": 5.7, "mean_absolute_difference_in_changes_between_members_as_percent_of_their_mean_size": 6.1}, "PBEsol against r²SCAN": {"on_each_member's_sign": {"agree": 1, "disagree": 0, "too_close_to_tell": 1}, "on_each_pair's_order": {"agree": 1, "disagree": 0}, "mean_difference": 0.01, "mean_absolute_difference_as_percent_of_the_mean_size": 5.7, "mean_absolute_difference_in_changes_between_members_as_percent_of_their_mean_size": 0.0}}}]}